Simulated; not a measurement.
{"formula": "BaYCuSeS2", "space_group": "Cmcm", "property": "phonon spectrum", "method": {"name": "harmonic phonons by finite displacements in r²SCAN", "program": "Our DFT code for the forces and phonopy 4.13 for the interpolation, with our own scripts for the force constants and sums", "known_error": "In our tests of r²SCAN, 11 of 136 crystals with a measured structure had an imaginary mode, and in 7 crystals whose lowest mode was at 20i to 73i cm⁻¹, VASP's lay within 9 cm⁻¹ of it."}, "notes": ["The force constants are from frozen waves at 6 distinct wavevectors, on a superlattice that is at least 8 Å across.", "The LO–TO splitting is from Born charges and ε∞ found by perturbation theory in our DFT code with r²SCAN.", "The optical frequencies at Γ are without the shift of the longitudinal modes.", "The zone's boundary is listed only where a wave doubles the cell.", "The dispersion's lines are in the reciprocal axes of the conventional cell, and run from Γ up to the wave that doubles the primitive cell. A point with * is interpolated, which is least sure for the lowest branches, and can make a real mode imaginary. At ζ = 0 the longitudinal modes have their shift for that direction. On a superlattice under 10 Å across, a low mode with * can be off by half or more, as one was in our test of HfVGe.", "A negative frequency is an imaginary one.", "Wavevectors q are in the reciprocal axes of the conventional cell. After ≡ comes the shortest equivalent one.", "The remaining notes are on the crystal's structure and ground state.", "r²SCAN puts Cu's and Ag's filled d levels too high, so such a compound's gap is typically 0.6 to 1.1 eV too narrow, and can close."], "caution": "Some of these results are doubtful; see the notes after them.", "values": {"has_imaginary_modes": true, "most_imaginary_frequency_cm-1": -25, "most_imaginary_at": "q = (1, 0, 0) ≡ (0, 1, 0)", "highest_frequency_cm-1": 291, "optical_frequencies_at_gamma_cm-1": [44, 57, 63, 63, 77, 81, 89, 92, 102, 104, 105, 109, 119, 126, 154, 154, 155, 166, 179, 193, 193, 195, 197, 207, 210, 214, 240, 249, 251, 257, 263, 267, 277], "highest_longitudinal_frequency_at_gamma_cm-1": 291, "frequencies_at_zone_boundary_cm-1": {"q = (1, 0, 0) ≡ (0, 1, 0)": [-25, 47, 55, 57, 66, 68, 69, 78, 79, 80, 81, 88, 97, 107, 107, 116, 126, 154, 156, 166, 175, 177, 195, 195, 196, 199, 205, 209, 216, 234, 254, 258, 259, 266, 278, 282], "q = (0, 0, 1/2)": [13, 13, 38, 38, 60, 60, 80, 80, 89, 89, 90, 90, 106, 106, 119, 119, 129, 129, 154, 154, 170, 170, 195, 195, 206, 206, 208, 208, 248, 248, 250, 250, 266, 266, 276, 276], "q = (1, 0, 1/2) ≡ (0, 1, 1/2)": [40, 40, 65, 65, 68, 68, 68, 68, 84, 84, 85, 85, 90, 90, 114, 114, 139, 139, 155, 155, 175, 175, 197, 197, 204, 204, 207, 207, 230, 230, 256, 256, 263, 263, 278, 278], "q = (1/2, 1/2, 0)": [47, 48, 68, 69, 80, 86, 92, 94, 95, 96, 99, 109, 110, 114, 121, 144, 156, 162, 162, 173, 174, 185, 190, 197, 205, 216, 219, 220, 228, 240, 248, 251, 253, 254, 255, 265], "q = (1/2, 1/2, 1/2)": [48, 48, 68, 68, 89, 89, 94, 94, 96, 96, 106, 106, 113, 113, 126, 126, 159, 159, 163, 163, 179, 179, 198, 198, 209, 209, 224, 224, 230, 230, 251, 251, 253, 253, 261, 261]}, "dispersion_cm-1": {"(ζ, 0, 0)": {"ζ = 0": [0, 0, 0, 44, 57, 63, 63, 77, 83, 89, 92, 102, 104, 105, 109, 119, 126, 154, 154, 163, 166, 179, 193, 193, 195, 207, 210, 214, 240, 249, 251, 257, 263, 267, 277, 279], "ζ = 1/2*": [46, 48, 68, 72, 80, 83, 91, 92, 95, 98, 101, 109, 110, 114, 118, 148, 156, 158, 165, 173, 174, 185, 190, 197, 205, 216, 219, 220, 230, 239, 249, 251, 252, 253, 256, 265], "ζ = 1": [-25, 47, 55, 57, 66, 68, 69, 78, 79, 80, 81, 88, 97, 107, 107, 116, 126, 154, 156, 166, 175, 177, 195, 195, 196, 199, 205, 209, 216, 234, 254, 258, 259, 266, 278, 282]}, "(0, ζ, 0)": {"ζ = 0": [0, 0, 0, 44, 57, 63, 63, 77, 81, 89, 92, 102, 105, 109, 111, 119, 144, 154, 154, 155, 166, 179, 193, 195, 197, 199, 207, 210, 214, 240, 251, 257, 263, 267, 275, 291], "ζ = 1/2*": [-15, 34, 46, 47, 58, 61, 65, 77, 78, 84, 90, 97, 99, 107, 111, 123, 131, 154, 156, 161, 171, 178, 194, 195, 198, 198, 206, 209, 215, 236, 255, 255, 263, 264, 277, 287], "ζ = 1": [-25, 47, 55, 57, 66, 68, 69, 78, 79, 80, 81, 88, 97, 107, 107, 116, 126, 154, 156, 166, 175, 177, 195, 195, 196, 199, 205, 209, 216, 234, 254, 258, 259, 266, 278, 282]}, "(0, 0, ζ)": {"ζ = 0": [0, 0, 0, 50, 57, 63, 63, 77, 81, 89, 92, 102, 104, 109, 112, 120, 126, 154, 154, 155, 166, 179, 193, 193, 197, 207, 209, 210, 240, 249, 249, 257, 263, 267, 276, 277], "ζ = 1/4*": [-8, 20, 28, 45, 51, 64, 73, 78, 81, 89, 91, 100, 105, 108, 114, 122, 124, 145, 154, 155, 167, 174, 193, 197, 199, 207, 209, 209, 243, 248, 249, 255, 264, 267, 276, 277], "ζ = 1/2": [13, 13, 38, 38, 60, 60, 80, 80, 89, 89, 90, 90, 106, 106, 119, 119, 129, 129, 154, 154, 170, 170, 195, 195, 206, 206, 208, 208, 248, 248, 250, 250, 266, 266, 276, 276]}}, "density_of_states": {"bin_width_cm-1": 20, "percent_of_modes": [0, 1, 6, 9, 13, 12, 4, 5, 9, 6, 8, 7, 12, 6, 0], "percent_imaginary": 0.1}, "mean_frequency_cm-1": null, "zero_point_energy_meV_per_atom": null, "vibrational_entropy_J_per_K_mol_atoms": null, "isochoric_heat_capacity_J_per_K_mol_atoms": null}, "structure": {"cell": {"a": 4.056, "b": 13.781, "c": 10.526}, "sites": [["Ba", "4c", 0, 0.2439, 0.25], ["Y", "4a", 0, 0, 0], ["Cu", "4c", 0, 0.532, 0.25], ["Se", "4c", 0, 0.9259, 0.25], ["S", "8f", 0, 0.3732, 0.5679]], "relaxed_in": "r²SCAN", "starting_structure": "a calculated one from the Open Quantum Materials Database"}, "ground_state": {"method": "r²SCAN", "program": "our DFT code", "energy_above_hull_meV_per_atom": 21, "magnetic_order": "none"}, "notes_on_the_results": {"notes": ["There are imaginary modes at 1 of the 6 wavevectors that were calculated. The lowest calculated mode is 25i cm⁻¹ at the zone-boundary point q = (1, 0, 0) ≡ (0, 1, 0). It has 40% of its kinetic energy on Ba, 20% on Y, 16% on S, 12% on Se and 11% on Cu, and moves the atoms mostly along c. So the crystal would probably distort at 0 K, unless zero-point motion prevents it. Heat can make such a structure stable, which harmonic phonons can't show.", "The sums over the modes don't count as values, since they need every mode to be real. With every imaginary mode taken as a real one of the same size, the sums over the zone give a mean frequency of 155 cm⁻¹, a zero-point energy of 28.9 meV per atom, and at 298 K an entropy of 36.1 and a heat capacity of 23.6 J/(K·mol of atoms)."]}, "run_times": {"this_property": ["Our DFT code, r²SCAN single point (12 atoms, 96 k-points): 20 s on 4 vCPUs (AMD EPYC).", "Our DFT code, r²SCAN single point, 55 runs: from 13 s (12 atoms, 96 k-points) to 41 s (24 atoms, 48 k-points) on 16 vCPUs, summing to 22 min.", "Our DFT code, r²SCAN DFPT permittivity and Born charges with their ground state (12 atoms, 96 k-points, further k-points of its own for the field's response): 32 s on 16 vCPUs (AMD EPYC).", "phonopy, phonon spectrum and thermal properties from given force constants (12 atoms): 3 s on 4 vCPUs (AMD EPYC).", "phonopy, phonon density of states from given force constants (12 atoms): 2 s on 4 vCPUs (AMD EPYC).", "phonopy, phonon dispersion from given force constants (12 atoms): 2 s on 4 vCPUs (AMD EPYC).", "Together these used 6.1 vCPU-hours."]}}